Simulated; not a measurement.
{"formula": "C4H10TeS2Br4", "space_group": "P1", "property": "relaxed structure and formation energy", "method": {"name": "r²SCAN+rVV10", "program": "dft", "known_error": "On molecular and organic crystals with hydrogen in our tests, none with a Hubbard U, it put 14 formation energies 0.1 eV per atom below their measured enthalpies, and made volumes 5% too small, on average. Its competing phases and elements may have used any of our builds. Put on one zero, their energies agreed within 0.13 meV per atom in nine of ten, but about one magnetic run in fifty ended in another state."}, "notes": ["The values with spin–orbit coupling rest on a further run, with no atom moved. All the others leave it out.", "The hull is built from a list of measured and predicted phases of these elements, in the same method. Most of those were relaxed by a learned potential and then loosely by DFT, which in a few left the potential's cell as it was.", "The formation energy leaves out zero-point energy, which matters with so much hydrogen.", "The cohesive energy is relative to free atoms, and not to free molecules.", "A label such as C1 counts that element's sites, in the structure's order.", "Our list of phases has no other structure of this formula, so none was compared.", "In a crystal of molecules, the gap in r²SCAN+rVV10 was typically 35 to 45% narrower than by G₀W₀ in our tests.", "With spin–orbit coupling a gap in r²SCAN+rVV10 is usually too narrow, so it needn't be nearer the real one than the gap without."], "structure": {"cell": {"a": 7.064, "b": 7.54, "c": 7.618, "alpha": 110.96, "beta": 112.87, "gamma": 98.33}, "sites": [["C", "1a", 0, 0, 0], ["C", "1a", 0.1259, 0.9148, 0.8885], ["C", "1a", 0.4201, 0.2791, 0.0008], ["C", "1a", 0.593, 0.7304, 0.6525], ["H", "1a", 0.0339, 0.7623, 0.7596], ["H", "1a", 0.084, 0.1579, 0.1169], ["H", "1a", 0.2734, 0.9076, 1.0039], ["H", "1a", 0.3526, 0.3643, 0.0954], ["H", "1a", 0.4318, 0.7168, 0.5395], ["H", "1a", 0.4874, 0.3692, 0.9412], ["H", "1a", 0.5473, 0.2351, 0.0949], ["H", "1a", 0.5784, 0.6564, 0.7485], ["H", "1a", 0.6769, 0.6647, 0.5661], ["H", "1a", 0.9746, 0.9163, 0.0849], ["Te", "1a", 0.8439, 0.1786, 0.6132], ["S", "1a", 0.2144, 0.0555, 0.7687], ["S", "1a", 0.733, 0.9941, 0.8302], ["Br", "1a", 0.45, 0.2064, 0.485], ["Br", "1a", 0.7028, 0.8249, 0.2659], ["Br", "1a", 0.9909, 0.4003, 0.4543], ["Br", "1a", 0.9936, 0.4983, 0.997]], "relaxed_in": "r²SCAN+rVV10", "before_relaxation": {"source": "a measured one from the Crystallography Open Database", "space_group": "P1", "cell": {"a": 7.042, "b": 7.612, "c": 7.626, "alpha": 111.17, "beta": 112.45, "gamma": 98.64}, "sites": [["C", "1a", 0, 0, 0], ["C", "1a", 0.1252, 0.9159, 0.8829], ["C", "1a", 0.4224, 0.2871, 0.0051], ["C", "1a", 0.5882, 0.7336, 0.6531], ["H", "1a", 0.0309, 0.7801, 0.766], ["H", "1a", 0.0892, 0.1399, 0.1089], ["H", "1a", 0.2545, 0.9025, 0.9837], ["H", "1a", 0.3546, 0.36, 0.0846], ["H", "1a", 0.4436, 0.7159, 0.5471], ["H", "1a", 0.4918, 0.3723, 0.961], ["H", "1a", 0.5326, 0.25, 0.0964], ["H", "1a", 0.5724, 0.6635, 0.7349], ["H", "1a", 0.6698, 0.6785, 0.5804], ["H", "1a", 0.9821, 0.9226, 0.0761], ["Te", "1a", 0.844, 0.1813, 0.6167], ["S", "1a", 0.2156, 0.063, 0.7709], ["S", "1a", 0.7331, 0.9957, 0.8313], ["Br", "1a", 0.458, 0.2097, 0.4891], ["Br", "1a", 0.7046, 0.834, 0.271], ["Br", "1a", 0.9908, 0.396, 0.4591], ["Br", "1a", 0.9907, 0.4975, 0.9968]]}}, "values": {"formation_energy_eV_per_atom": -0.234, "energy_above_hull_meV_per_atom": 15, "cohesive_energy_eV_per_atom": 3.51, "band_gap_eV": 2.46, "gap_is_direct": false, "least_direct_gap_eV": 2.52, "density_g_per_cm3": 2.87, "volume_Å3_per_atom": 15.69, "magnetic_order": "none", "formation_energy_with_spin_orbit_eV_per_atom": -0.232, "band_gap_with_spin_orbit_eV": 2.2, "least_direct_gap_with_spin_orbit_eV": 2.27, "dimensions_of_bonding": 0, "is_polar": true, "nearest_neighbours_Å": {"C–H": 1.09, "C–S": 1.8, "Te–Br": 2.64}, "neighbours": {"C1 and C2": "2 H at 1.09 to 1.10 Å (107° apart), 1 C at 1.51 Å and 1 S at 1.81 Å (C–C–S 116°)", "C3 and C4": "3 H at 1.09 Å and 1 S at 1.80 Å", "H1, H2, H3, H4, H5, H6, H7, H8, H9 and H10": "1 C at 1.09 to 1.10 Å", "Te": "4 Br (1 at 2.64, 2 at 2.69 and 1 at 2.70 Å) and 2 S at 2.76 and 2.86 Å [TeBr₄S₂ octahedron, angles 79 to 98°]", "S1 and S2": "2 C at 1.80 to 1.81 Å (102 to 103° apart) and 1 Te at 2.76 to 2.86 Å", "Br1, Br2, Br3 and Br4": "1 Te at 2.64 to 2.70 Å"}, "lowest_mixture_of_other_formulas": [{"formula": "CH4", "space_group": "I-43m", "share_of_atoms": 0.595, "formation_energy_eV_per_atom": -0.258, "structure_is_from": "the Materials Project"}, {"formula": "TeBr4", "space_group": "C2/c", "share_of_atoms": 0.238, "formation_energy_eV_per_atom": -0.4, "structure_is_from": "the Materials Project"}, {"formula": "S", "share_of_atoms": 0.095}, {"formula": "C", "share_of_atoms": 0.071}], "energy_above_that_mixture_meV_per_atom": 15}, "measured": ["Measured at 120 K: a = 7.042 Å, b = 7.612 Å, c = 7.626 Å, α = 111.17°, β = 112.45° and γ = 98.64° (Gurnani et al., Dalton Transactions, 2009; COD 7001320). The relaxed volume is 0.7% smaller. In the measured cell, the relaxed fractional coordinates put every atom but H within 0.07 Å of its measured place, and every H within 0.17 Å. A measured place of H is often rough, above all where it was found with X-rays, which hardly see H and put it too near the atom that it is bonded to.", "Measured: volume 15.81 Å³/atom (120 K, diffraction)."], "notes_on_the_results": {"notes": ["DFT reaches this structure both by itself and after a learned potential has taken the relaxation's first steps. No distortion of lower symmetry was looked for, except any that an order of spins or orbitals brings, so the crystal may be unstable against one.", "The strongest bonds, judged by their lengths, form separate C₄H₁₀TeS₂Br₄ groups, and the shortest contact between those is H–Br at 2.76 Å. Between atoms other than H it is C–Br at 3.39 Å.", "The formation energy is relative to graphite, H₂ molecules, trigonal Te, orthorhombic S₈ and solid Br₂.", "No moments survive from a start with parallel spins.", "The band gap is indirect, from a point near k = (0.28, 0, −0.54) to the zone-boundary point k = (0, 0.5, 0). The least direct gap lies at a point near k = (−0.06, 0.17, 0.38). Here k is in the reciprocal axes of the conventional cell."]}, "run_times": {"relaxation_and_ground_state": ["The learned potential PET-MAD, first guess at the structure, which DFT may not use (21 atoms): 23 s on 4 vCPUs (AMD EPYC).", "r²SCAN+rVV10 single point, 2 runs (21 atoms, spin-polarised): 11 s (3×3×3 k-mesh) and 12 s (36 k-points) on 16 vCPUs (AMD EPYC).", "r²SCAN+rVV10 single point (21 atoms, 3×3×3 k-mesh): 14 s on 4 vCPUs (AMD EPYC).", "r²SCAN+rVV10 relaxation, 3 runs (21 atoms): from 18 s (150 k-points, 2 steps) to 24 s (3×3×3 k-mesh, 9 steps) on 16 vCPUs (AMD EPYC), summing to 61 s.", "r²SCAN+rVV10 single point with band energies, 3 runs (21 atoms, 36 k-points): from 10 s (bands at 15 k-points) to 13 s (bands at 126 k-points) on 16 vCPUs (AMD EPYC), summing to 34 s.", "r²SCAN+rVV10+SOC single point with band energies, 2 runs (21 atoms, 3×3×3 k-mesh): 15 s (bands at 14 k-points) and 22 s (with a search for the band edges over many further k-points) on 16 vCPUs (AMD EPYC).", "Together these used 44 vCPU-minutes."]}}